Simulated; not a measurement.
{"step": "CH3C(CH2)NC(CH3)NC(CH2)CH3* → CH3C(CH2)NC(CH3)NC(CH2)CH2* + H*", "face": "δ-Ni₂Si(100)", "about": "Part of a network of reactions for the thermal atomic layer deposition of Ni2Si on itself. The slab was cut from the crystal at rev-vdW-DF2's lattice (a = 5.016, b = 3.715, c = 7.040 Å), and is 6.9 Å thick, with its lowest 44% of atoms held and Ni outermost. In rev-vdW-DF2 it had the lowest surface energy, by only 1 to 3%, of 57 endings of 9 low-index faces that aren't polar, each in its smallest cell, at chemical potentials midway between those of the film's equilibria with its two neighbouring solids. In rev-vdW-DF2's tests of this slab with Cl, CO and an adatom, a finer k-mesh than the energies' moved an energy of adsorption by up to 0.007 eV (0.5%), a wider cell (where the site was the same) by 0.009 eV (0.7%), and more held layers by 0.07 eV (5.0%), where the percentages are of those energies' mean size. The film is taken to be this form of the crystal, though it may grow in another, or be amorphous.", "method": "Plane-wave PAW DFT in our DFT code. rev-vdW-DF2 made the structures and vibrations, from starts that learned potentials proposed, and r²SCAN+rVV10, optB88-vdW and RPBE are single points on those structures. optB88-vdW is close kin to rev-vdW-DF2, so their agreement shows little, and RPBE has no dispersion, so it binds large fragments too weakly. A star marks what is adsorbed. Each fragment is alone in its cell on a clean face, where a film that grows is crowded and rough. Energies are electronic, with no zero-point energy unless they say so. The slab is Ni72Si36, with its lowest 48 atoms held, in a cell of 1.57 nm² by 25 Å, with a dipole correction. Its k-mesh is 2×2 shifted for structures and 2×2 shifted for energies, which are extrapolated from a Gaussian smearing of 0.2 eV. Each energy had a search for lower electronic states. rev-vdW-DF2's also tested for a magnet, and the other methods have spin only where it found one. Wavenumbers are with the slab held still, so by the reduced mass the stretch of a bond to one of its atoms is too low, by up to about half where that atom is much the lighter. Reactants and products are each at their lowest found, and apart, from runs that aren't among those timed here. Atoms count as bonded within 1.22 times the sum of their covalent radii plus 0.1 Å, and hollows of different stacking aren't told apart.", "search": "The learned potential PET-MAD began 18 scans and 40 guesses with the bonds half made, and refined the lowest, which it also tried at 24 other places. Another learned potential climbed from 32 copies of the lowest tops. DFT tried 2 of the lowest paths, and a lower one may exist. Moves between sites and conformers are taken to be faster than the step. One calculator jumped between all these structures, which is the likely cause of any warning on its trajectory's energy.", "known_errors": ["Against 15 barriers of small molecules on Ru, Rh, Ir and NiAl, derived from measurements (three are those of functionals that match molecular beams, one of them RPBE), the mean absolute error was 0.41 eV (46% of the mean size) in rev-vdW-DF2, 0.50 (55%) in r²SCAN+rVV10, 0.35 (39%) in optB88-vdW and 0.16 (18%) in RPBE. On average rev-vdW-DF2 put the 7 from the gas 0.56 eV (77%) too low, the 5 splittings on the surface 0.29 eV (31%) too low and the 3 recombinations 0.28 eV (22%) too high. In rev-vdW-DF2, 29 differences between them of over 0.2 eV (0.87 on average) were 58% off, and 86% had the right sign. So rev-vdW-DF2 missed our pass mark (0.2 eV and 25%, with differences under 50% off and 85% right in sign). RPBE met it. Trends between faces are barely tested. No measured case had a halogen, a precursor or a large ligand, or was on Mo or a silicide.", "A random 162 steps were searched again on PET-MAD alone, about three times as hard and from another seed. In rev-vdW-DF2 its top was over 0.1 eV lower (about 14% of a typical barrier) in 24, and that much higher in 11. Only 10 of the lower ones were converged saddles that lead to the products, and those were at most 0.5 eV lower.", "As a test of the program alone, VASP made r²SCAN+rVV10 single points on the same structures for 1099 steps of smaller fragments without spin. Its barriers differed from our DFT code's by a mean 0.004 eV (0.6% of their mean size), and by at most 0.03."], "outcome": "The top is a saddle that was converged on DFT's forces, with a negative curvature along its mode. DFT relaxations from its two sides gave the structures before and after it. Those could stop at 0.05 eV/Å, so either may be a shelf and no true minimum.", "top_above_the_reactants_eV": {"rev-vdW-DF2": 0.8, "r²SCAN+rVV10": 0.81, "optB88-vdW": 0.9, "RPBE": 0.95, "range": "0.15 eV, 17% of their mean size (0.10 eV without RPBE)"}, "reaction_energy_eV": {"rev-vdW-DF2": 0.29, "r²SCAN+rVV10": 0.25, "optB88-vdW": 0.36, "RPBE": 0.41, "range": "0.16 eV, 49% of their mean size (0.11 eV without RPBE)", "signs": "agree"}, "rates": {"about": "By transition-state theory, at kT/h over the highest in free energy of the top and the two sides, with no tunnelling, diffusion or count of equivalent paths. Where two fragments meet, a constant is per site, and is to be multiplied by both coverages. The adsorbate's atoms vibrate harmonically on a rigid slab, with imaginary modes and those under 50 cm⁻¹ raised to that, which understates the entropy of what is loosely bound.", "°C": [200, 300, 400], "forward": {"rev-vdW-DF2_zero_point_change_to_the_top_eV": -0.17, "rev-vdW-DF2_prefactor_over_the_top_at_300_°C_per_s": "1.9e+12", "log10_rate_constant_per_s": {"rev-vdW-DF2": [5.5, 6.7, 7.6], "r²SCAN+rVV10": [5.4, 6.6, 7.5], "optB88-vdW": [4.5, 5.9, 6.9], "RPBE": [3.9, 5.4, 6.5], "range": [1.6, 1.3, 1.1], "range_without_RPBE": [1.0, 0.8, 0.7]}}, "backward": {"rev-vdW-DF2_zero_point_change_to_the_top_eV": -0.01, "rev-vdW-DF2_prefactor_over_the_top_at_300_°C_per_s": "4.2e+12", "log10_rate_constant_per_s": {"rev-vdW-DF2": [7.3, 8.2, 8.9], "r²SCAN+rVV10": [6.8, 7.8, 8.5], "optB88-vdW": [7.0, 8.0, 8.7], "RPBE": [7.0, 8.0, 8.7], "range": [0.5, 0.4, 0.4], "range_without_RPBE": [0.5, 0.4, 0.4]}}}, "in_rev-vdW-DF2": {"apart": {"CH3C(CH2)NC(CH3)NC(CH2)CH3*": "C to 1 Ni (×4); N to 1 Ni; N to 1 Si", "CH3C(CH2)NC(CH3)NC(CH2)CH2*": "C to 1 Ni (×5); N to 1 Si; N to 1 Ni", "H*": "H to 2 Ni"}, "along_the_path": {"before": {"eV_against_the_top_on_the_structures_mesh": -0.8, "parting_C5–H7_Å": 1.1, "bonded": "C to 1 Ni (×4); N to 1 Ni; N to 1 Si"}, "top": {"eV_against_the_top_on_the_structures_mesh": 0.0, "parting_C5–H7_Å": 1.62, "bonded": "C to 1 Ni (×5); H to 2 Ni; N to 1 Ni; N to 1 Si"}, "after": {"eV_against_the_top_on_the_structures_mesh": -0.25, "parting_C5–H7_Å": 2.53, "bonded": "C to 1 Ni (×5); H to 2 Ni and 1 Si; N to 1 Ni; N to 1 Si"}}, "at_the_top": {"bonds_to_the_slab_Å": {"C1–Ni(s)": [2.02], "C4–Ni(s)": [2.17], "C5–Ni(s)": [2.19], "H7–Ni(s)": [1.58, 1.78], "N9–Ni(s)": [1.92], "N15–Si(s)": [1.85], "C16–Ni(s)": [2.11], "C17–Ni(s)": [2.05]}, "own_bonds_Å": {"C1–C4": 1.42, "C4–C5": 1.49, "C4–N9": 1.43, "N9–C10": 1.32, "C10–C11": 1.5, "C10–N15": 1.35, "N15–C16": 1.45, "C16–C17": 1.4, "C16–C20": 1.51}, "bader_charge_e": -1.02, "bader_charges_e": {"C1": -0.13, "C4": 0.27, "C5": -0.13, "N9": -1.14, "C10": 1.03, "C11": 0.02, "N15": -1.39, "C16": 0.24, "C17": -0.12, "C20": 0.02}, "work_function_eV": {"clean": 4.96, "with_it": 3.95}, "d_band_centre_of_the_bonded_atoms_when_clean_eV": -1.46, "largest_move_of_a_slab_atom_Å": 0.64, "wavenumbers_cm-1": "755i 71 104 137 145 169 176 199 220 245 260 275 306 318 348 361 404 441 456 480 493 525 558 608 678 713 739 753 796 821 840 858 896 930 970 982 1001 1011 1019 1049 1087 1202 1237 1298 1327 1345 1352 1378 1388 1412 1418 1433 1435 1439 1473 1498 1551 2891 2949 2954 2965 3010 3015 3026 3029 3029 3043 3117 3119", "structure_Å": "C1 0.00 0.00 2.06; H2 -0.72 -0.64 2.58; H3 1.06 -0.20 2.26; C4 -0.39 1.31 1.71; C5 -1.78 1.81 1.91; H6 -1.82 2.68 2.57; H7 -2.06 2.93 0.76; H8 -2.45 1.02 2.29; N9 0.61 2.23 1.27; C10 1.14 3.21 1.97; C11 0.84 3.39 3.43; H12 0.06 4.15 3.58; H13 0.48 2.44 3.86; H14 1.74 3.71 3.97; N15 2.02 4.02 1.33; C16 2.60 5.24 1.85; C17 3.99 5.29 2.03; H18 4.43 6.13 2.57; H19 4.59 4.38 1.97; C20 1.70 6.27 2.49; H21 0.73 6.34 1.96; H22 1.49 6.03 3.55; H23 2.18 7.26 2.47; Ni(s) -0.25 -0.10 0.06; Ni(s) -3.02 1.87 0.10; Ni(s) -1.95 4.01 -0.64; Ni(s) 1.08 1.97 -0.57; Si(s) 2.31 3.95 -0.50; Ni(s) 3.58 5.90 0.11"}}, "notes": ["Whatever has over nine atoms other than H is in a wider cell than the rest. Each energy is taken against its own cell's clean slab."], "run_times": ["a search for a fragment's poses with the learned potential PET-MAD (131 atoms): 1,154 s on 16 vCPUs (AMD EPYC).", "a search for a step's saddles with the learned potential PET-MAD (131 atoms): 1,216 s on 16 vCPUs (AMD EPYC).", "rev-vdW-DF2 search for a saddle and its ends in our DFT code, with the learned potential PET-MAD choosing the steps (131 atoms): 1,737 s on 16 vCPUs (AMD EPYC).", "rev-vdW-DF2 relaxation of a slab in our DFT code (108 atoms): 70 s on 16 vCPUs (AMD EPYC).", "rev-vdW-DF2 single point on a slab in our DFT code, with a search for lower electronic states, 3 runs (108 to 131 atoms): 65 to 739 s each on 16 vCPUs (AMD EPYC).", "r²SCAN+rVV10 single point on a slab in our DFT code, with a search for lower electronic states, 2 runs (108 to 131 atoms): 272 to 314 s each on 16 vCPUs (AMD EPYC).", "optB88-vdW single point on a slab in our DFT code, with a search for lower electronic states, 2 runs (108 to 131 atoms): 69 to 76 s each on 16 vCPUs (AMD EPYC).", "RPBE single point on a slab in our DFT code, with a search for lower electronic states, 2 runs (108 to 131 atoms): 59 to 70 s each on 16 vCPUs (AMD EPYC, Intel Xeon).", "searches for saddles and their ends with a learned potential, and not DFT (131 atoms): 22 s on one shared H100.", "rev-vdW-DF2 force constants of an adsorbate by finite differences in our DFT code, 4 runs (131 atoms): 1,077 to 2,996 s each on 16 vCPUs (AMD EPYC, Intel Xeon)."]}